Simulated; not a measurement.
{"material": "YPd₃ on diamond(110)", "family": "contacts to diamond", "design": {"semiconductor": "diamond", "face": "(110)", "contact": "YPd3", "termination": null}, "name": "YPd₃ on diamond(110)", "semiconductor": "diamond", "semiconductor_face": "(110)", "contact": "YPd3", "contact_structure": "relaxed from COD 1522384", "contact_space_group": "Pm-3m", "spin": "none, so any magnetic order is left out", "terminating_element": null, "segregated_element": null, "method": "Periodic cells of alternating semiconductor and contact, each with two interfaces and its own orientation of the contact, which takes the strain. The learned potential PET-MAD chose each cell's endings and arrangement. Our DFT code then relaxed all but the semiconductor's middle in r²SCAN (PAW, 480 eV). A barrier joins r²SCAN's Fermi level to the bulk's HSE06 band edges through the electrostatic potential in that middle, with spin–orbit coupling in the valence edge. It and the interface energy are means of the cell's two interfaces. The interface energy is against the bulk semiconductor and the strained contact, whose strain energy is the learned potential's, at the chemical potentials given, which are in the middle of any range that is left free, and against the pure element for any added atoms. That with no reservoir has each cell at the potentials that favour it least, of those that the two crystals allow. A relaxation has settled once its forces are under 0.12 eV/Å and the next step promises under 0.03 eV, or once they are under 0.35 eV/Å and two steps have gained under 0.03 eV.", "check_against_measurements": {"summary": "This method failed its comparison with measurements on such contacts. Against published hole barriers of 38 contacts on bare or terminated diamond, it was 0.62 eV off (root mean square), and 0.31 eV too high on average. The difference between two contacts or terminations was 0.66 eV off, which ties with the 0.67 eV of predicting none. Compounds and interface energies are unchecked. That comparison came before terminated faces were made to keep their order, and a rerun of most of those cases was no better. The calculated gap is 5.30 eV, against a measured 5.47 (as quoted by Baumann and Nemanich, Journal of Applied Physics 83, 2072, 1998). So these values are this method's, and aren't known to be a real contact's.", "properties": {}}, "notes": ["with one cell, the barrier is that of the arrangement found, and another search could give a different one", "every interface is clean and at 0 K; the search lets the outer 3 to 4 Å of each crystal mix, which for a reactive metal can take up most or all of the contact, as that may be only 11 Å thick", "the search is short and can miss the lowest arrangement, and the barriers have no image lowering or band bending", "the k-mesh is shifted to leave out the zone's centre, so states at a band's very edge aren't sampled; a negative barrier means that the Fermi level lies in the band, and its size is rough", "VASP supplied the band edges' small steps from the k-mesh to the true extrema, and the spin–orbit shift"], "electron_barrier_eV": 4.09, "hole_barrier_eV": 1.21, "hse06_band_gap_eV": 5.3, "interface_energy_J_per_m2": 4.06, "interface_energy_with_no_reservoir_J_per_m2": 4.6, "values_are": "means over the cells", "cells_without_a_result": 0, "barrier_standard_error_eV": 0.14, "barrier_standard_error_is": "from the 0.14 eV by which such a contact's cells usually scatter", "chemical_potentials_against_the_elements_eV": {"C": 0.0, "Y": -1.81, "Pd": -0.6}, "cells": [{"contact_face": "(100)", "contact_strains_percent": [6.5, 0.4], "area_angstrom2": 53.8, "formula": "C144Pd30Y12", "electron_barrier_eV": 4.09, "hole_barrier_eV": 1.21, "interface_energy_J_per_m2": 4.06, "k_mesh": [6, 2, 1], "largest_force_eV_per_angstrom": 0.23, "relaxation_settled": true, "thickest_mixed_layer_angstrom": 0.0, "contact_atoms": 42, "contact_atoms_over_3.6_angstrom_from_the_semiconductors": 30, "structure_from_the_learned_potential": {"lattice_angstrom": [[2.518, 3.561, 0.0], [-10.071, 7.121, 0.0], [4.597, -4.159, 29.625]], "species": ["Pd", "Pd", "Pd", "Pd", "Pd", "Pd", "Pd", "Y", "Y", "Y", "Pd", "Pd", "C", "C", "C", "C", "C", "C", "C", "C", "C", "C", "C", "C", "C", "C", "C", "C", "C", "C", "C", "C", "C", "C", "C", "C", "C", "C", "C", "C", "C", "C", "C", "C", "C", "C", "C", "C", "C", "C", "C", "C", "C", "C", "C", "C", "C", "C", "C", "C", "C", "C", "C", "C", "C", "C", "C", "C", "C", "C", "C", "C", "C", "C", "C", "C", "C", "C", "C", "C", "C", "C", "C", "C", "C", "C", "C", "C", "C", "C", "C", "C", "C", "C", "C", "C", "C", "C", "C", "C", "C", "C", "C", "C", "C", "C", "C", "C", "C", "C", "C", "C", "C", "C", "C", "C", "C", "C", "C", "C", "C", "C", "C", "C", "C", "C", "C", "C", "C", "C", "C", "C", "C", "C", "C", "C", "C", "C", "C", "C", "C", "C", "C", "C", "C", "C", "C", "C", "C", "C", "C", "C", "C", "C", "C", "C", "Pd", "Pd", "Y", "Y", "Y", "Pd", "Pd", "Pd", "Pd", "Pd", "Pd", "Pd", "Y", "Pd", "Y", "Pd", "Y", "Pd", "Pd", "Pd", "Pd", "Pd", "Pd", "Pd", "Y", "Pd", "Y", "Pd", "Y", "Pd"], "cartesian_positions_angstrom": [[-3.142, 7.567, -10.99], [-6.155, 6.916, -10.875], [-2.645, 4.657, -10.864], [-6.528, 9.923, -10.791], [-2.267, 1.639, -10.782], [0.643, 2.219, -10.718], [-4.406, 5.785, -8.987], [-4.846, 8.568, -8.986], [-3.956, 2.999, -8.986], [-0.616, 0.442, -8.787], [-1.115, 3.694, -8.6], [-7.683, 7.869, -8.605], [-0.018, 2.595, -6.896], [-6.323, 8.971, -6.896], [1.295, 1.85, -6.901], [-1.242, 5.333, -6.902], [-2.468, 2.591, -6.894], [-7.551, 6.232, -6.898], [-3.769, 5.409, -6.871], [-6.29, 5.406, -6.868], [-5.022, 6.157, -6.874], [-2.503, 6.156, -6.87], [-7.548, 9.791, -6.86], [-1.242, 1.771, -6.858], [-3.778, 4.406, -5.694], [-5.028, 7.161, -5.695], [-3.774, 8.004, -5.685], [-5.029, 3.559, -5.688], [-6.289, 8.011, -5.68], [-2.514, 3.556, -5.681], [-1.245, 4.422, -5.669], [0.014, 3.563, -5.658], [-8.809, 8.006, -5.663], [-7.555, 7.146, -5.666], [0.01, 0.02, -5.643], [1.269, 4.426, -5.64], [-3.774, 5.34, -4.423], [-5.032, 6.226, -4.422], [-2.517, 6.232, -4.41], [-6.289, 5.336, -4.411], [-1.254, 5.337, -4.409], [-7.548, 6.233, -4.41], [-2.513, 2.665, -4.405], [1.264, 1.782, -4.408], [0.006, 2.664, -4.399], [-6.286, 8.906, -4.404], [-1.255, 1.777, -4.4], [-7.546, 9.794, -4.396], [-7.553, 7.121, -3.147], [-6.294, 8.011, -3.147], [-2.518, 7.121, -3.147], [-3.777, 4.451, -3.147], [-5.036, 7.121, -3.147], [-3.777, 8.011, -3.147], [-2.518, 3.561, -3.147], [-1.259, 4.451, -3.147], [-7.553, 10.682, -3.147], [-8.812, 8.011, -3.147], [0.0, 3.561, -3.147], [-1.259, 0.89, -3.147], [-6.294, 8.902, -1.888], [-7.553, 6.231, -1.888], [-3.777, 5.341, -1.888], [-2.518, 6.231, -1.888], [-6.294, 5.341, -1.888], [-5.036, 6.231, -1.888], [-1.259, 5.341, -1.888], [-2.518, 2.67, -1.888], [-8.812, 8.902, -1.888], [-7.553, 9.792, -1.888], [-1.259, 1.78, -1.888], [0.0, 2.67, -1.888], [-7.553, 7.121, -0.629], [-6.294, 8.011, -0.629], [-2.518, 7.121, -0.629], [-3.777, 4.451, -0.629], [-5.036, 7.121, -0.629], [-3.777, 8.011, -0.629], [-2.518, 3.561, -0.629], [-1.259, 4.451, -0.629], [-7.553, 10.682, -0.629], [-8.812, 8.011, -0.629], [0.0, 3.561, -0.629], [1.259, 4.451, -0.629], [-6.294, 8.902, 0.629], [-7.553, 6.231, 0.629], [-3.777, 5.341, 0.629], [-2.518, 6.231, 0.629], [-6.294, 5.341, 0.629], [-5.036, 6.231, 0.629], [-1.259, 5.341, 0.629], [-2.518, 2.67, 0.629], [-8.812, 8.902, 0.629], [-7.553, 9.792, 0.629], [-1.259, 1.78, 0.629], [0.0, 2.67, 0.629], [-7.553, 7.121, 1.888], [-6.294, 8.011, 1.888], [-2.518, 7.121, 1.888], [-3.777, 4.451, 1.888], [-5.036, 7.121, 1.888], [-3.777, 8.011, 1.888], [-2.518, 3.561, 1.888], [-1.259, 4.451, 1.888], [-7.553, 10.682, 1.888], [-8.812, 8.011, 1.888], [0.0, 3.561, 1.888], [1.259, 4.451, 1.888], [-6.294, 8.902, 3.147], [-7.553, 6.231, 3.147], [-3.777, 5.341, 3.147], [-2.518, 6.231, 3.147], [-6.294, 5.341, 3.147], [-5.036, 6.231, 3.147], [-1.259, 5.341, 3.147], [-2.518, 2.67, 3.147], [-8.812, 8.902, 3.147], [-7.553, 9.792, 3.147], [-1.259, 1.78, 3.147], [0.0, 2.67, 3.147], [-6.29, 8.017, 4.4], [-10.071, 7.115, 4.4], [-5.032, 7.121, 4.414], [-7.553, 7.129, 4.408], [1.259, 4.447, 4.41], [-8.813, 8.008, 4.408], [-0.001, 3.559, 4.408], [-6.293, 4.457, 4.408], [-5.034, 3.561, 4.413], [-1.262, 4.449, 4.411], [-3.778, 4.456, 4.42], [-2.522, 3.562, 4.422], [-6.297, 8.93, 5.642], [-7.559, 9.771, 5.649], [-7.561, 6.234, 5.666], [-8.808, 8.906, 5.663], [0.006, 2.642, 5.668], [-6.303, 5.372, 5.673], [-5.035, 6.241, 5.698], [-1.262, 1.781, 5.686], [-2.519, 6.232, 5.689], [-1.257, 5.343, 5.686], [-3.776, 5.384, 5.704], [-2.523, 2.632, 5.698], [-6.296, 8.015, 6.862], [-7.543, 10.689, 6.861], [-5.045, 3.629, 6.877], [-1.254, 4.384, 6.875], [-3.775, 4.378, 6.882], [-2.521, 3.631, 6.881], [-5.067, 7.198, 6.911], [1.297, 4.384, 6.904], [-3.784, 8.022, 6.912], [0.008, 3.558, 6.903], [-7.524, 7.194, 6.906], [-8.831, 7.948, 6.904], [0.137, 1.919, 8.609], [-6.436, 6.094, 8.612], [-6.922, 9.352, 8.791], [-3.59, 6.784, 8.993], [-0.191, 4.784, 8.995], [-3.151, 4.002, 9.003], [-8.19, 7.569, 10.726], [1.493, 3.422, 10.796], [-5.285, 8.144, 10.789], [-4.909, 5.132, 10.873], [-1.394, 2.868, 10.88], [-1.896, 5.776, 11.002], [-0.156, 4.583, 12.878], [-3.16, 3.998, 12.857], [-6.925, 9.345, 12.792], [0.246, 1.612, 12.816], [-3.638, 6.973, 12.868], [-6.55, 6.39, 12.796], [-1.926, 5.792, 14.806], [-1.479, 2.813, 14.816], [1.488, 3.394, 14.826], [-8.166, 7.557, 14.81], [-5.255, 8.154, 14.817], [-4.86, 5.189, 14.822], [-0.279, 4.601, 16.754], [-3.199, 4.014, 16.815], [-6.87, 9.334, 16.765], [0.206, 1.625, 16.775], [-3.58, 6.963, 16.84], [-6.477, 6.357, 16.839]]}, "structure_relaxed_in_r2scan": {"lattice_angstrom": [[2.518, 3.561, 0.0], [-10.071, 7.121, 0.0], [4.606, -4.153, 29.57]], "species": ["Pd", "Pd", "Pd", "Pd", "Pd", "Pd", "Pd", "Y", "Y", "Y", "Pd", "Pd", "C", "C", "C", "C", "C", "C", "C", "C", "C", "C", "C", "C", "C", "C", "C", "C", "C", "C", "C", "C", "C", "C", "C", "C", "C", "C", "C", "C", "C", "C", "C", "C", "C", "C", "C", "C", "C", "C", "C", "C", "C", "C", "C", "C", "C", "C", "C", "C", "C", "C", "C", "C", "C", "C", "C", "C", "C", "C", "C", "C", "C", "C", "C", "C", "C", "C", "C", "C", "C", "C", "C", "C", "C", "C", "C", "C", "C", "C", "C", "C", "C", "C", "C", "C", "C", "C", "C", "C", "C", "C", "C", "C", "C", "C", "C", "C", "C", "C", "C", "C", "C", "C", "C", "C", "C", "C", "C", "C", "C", "C", "C", "C", "C", "C", "C", "C", "C", "C", "C", "C", "C", "C", "C", "C", "C", "C", "C", "C", "C", "C", "C", "C", "C", "C", "C", "C", "C", "C", "C", "C", "C", "C", "C", "C", "Pd", "Pd", "Y", "Y", "Y", "Pd", "Pd", "Pd", "Pd", "Pd", "Pd", "Pd", "Y", "Pd", "Y", "Pd", "Y", "Pd", "Pd", "Pd", "Pd", "Pd", "Pd", "Pd", "Y", "Pd", "Y", "Pd", "Y", "Pd"], "cartesian_positions_angstrom": [[-3.144, 7.57, -10.955], [-6.149, 6.941, -10.858], [-2.656, 4.635, -10.849], [-6.538, 9.917, -10.791], [-2.268, 1.652, -10.783], [0.633, 2.221, -10.706], [-4.404, 5.789, -8.976], [-4.825, 8.603, -8.972], [-3.983, 2.972, -8.969], [-0.628, 0.442, -8.79], [-1.115, 3.676, -8.58], [-7.696, 7.898, -8.584], [-0.009, 2.608, -6.864], [-6.326, 8.973, -6.868], [1.274, 1.844, -6.865], [-1.25, 5.336, -6.884], [-2.483, 2.599, -6.868], [-7.559, 6.235, -6.886], [-3.784, 5.405, -6.856], [-6.288, 5.419, -6.853], [-5.028, 6.166, -6.858], [-2.524, 6.151, -6.853], [-7.564, 9.769, -6.861], [-1.243, 1.806, -6.863], [-3.78, 4.406, -5.7], [-5.039, 7.165, -5.703], [-3.782, 8.008, -5.685], [-5.036, 3.561, -5.685], [-6.298, 8.019, -5.681], [-2.516, 3.561, -5.686], [-1.249, 4.429, -5.659], [0.009, 3.573, -5.664], [-8.817, 8.004, -5.665], [-7.561, 7.145, -5.664], [-0.0, 0.022, -5.653], [1.263, 4.433, -5.653], [-3.782, 5.339, -4.421], [-5.034, 6.235, -4.421], [-2.525, 6.227, -4.408], [-6.288, 5.344, -4.41], [-1.262, 5.342, -4.404], [-7.546, 6.235, -4.407], [-2.517, 2.666, -4.406], [1.26, 1.787, -4.399], [0.0, 2.663, -4.401], [-6.291, 8.914, -4.4], [-1.26, 1.781, -4.399], [-7.552, 9.793, -4.4], [-7.553, 7.121, -3.147], [-6.294, 8.011, -3.147], [-2.518, 7.121, -3.147], [-3.777, 4.451, -3.147], [-5.036, 7.121, -3.147], [-3.777, 8.011, -3.147], [-2.518, 3.561, -3.147], [-1.259, 4.451, -3.147], [-7.553, 10.682, -3.147], [-8.812, 8.011, -3.147], [0.0, 3.561, -3.147], [-1.259, 0.89, -3.147], [-6.294, 8.902, -1.888], [-7.553, 6.231, -1.888], [-3.777, 5.341, -1.888], [-2.518, 6.231, -1.888], [-6.294, 5.341, -1.888], [-5.036, 6.231, -1.888], [-1.259, 5.341, -1.888], [-2.518, 2.67, -1.888], [-8.812, 8.902, -1.888], [-7.553, 9.792, -1.888], [-1.259, 1.78, -1.888], [0.0, 2.67, -1.888], [-7.553, 7.121, -0.629], [-6.294, 8.011, -0.629], [-2.518, 7.121, -0.629], [-3.777, 4.451, -0.629], [-5.036, 7.121, -0.629], [-3.777, 8.011, -0.629], [-2.518, 3.561, -0.629], [-1.259, 4.451, -0.629], [-7.553, 10.682, -0.629], [-8.812, 8.011, -0.629], [0.0, 3.561, -0.629], [1.259, 4.451, -0.629], [-6.294, 8.902, 0.629], [-7.553, 6.231, 0.629], [-3.777, 5.341, 0.629], [-2.518, 6.231, 0.629], [-6.294, 5.341, 0.629], [-5.036, 6.231, 0.629], [-1.259, 5.341, 0.629], [-2.518, 2.67, 0.629], [-8.812, 8.902, 0.629], [-7.553, 9.792, 0.629], [-1.259, 1.78, 0.629], [0.0, 2.67, 0.629], [-7.553, 7.121, 1.888], [-6.294, 8.011, 1.888], [-2.518, 7.121, 1.888], [-3.777, 4.451, 1.888], [-5.036, 7.121, 1.888], [-3.777, 8.011, 1.888], [-2.518, 3.561, 1.888], [-1.259, 4.451, 1.888], [-7.553, 10.682, 1.888], [-8.812, 8.011, 1.888], [0.0, 3.561, 1.888], [1.259, 4.451, 1.888], [-6.294, 8.902, 3.147], [-7.553, 6.231, 3.147], [-3.777, 5.341, 3.147], [-2.518, 6.231, 3.147], [-6.294, 5.341, 3.147], [-5.036, 6.231, 3.147], [-1.259, 5.341, 3.147], [-2.518, 2.67, 3.147], [-8.812, 8.902, 3.147], [-7.553, 9.792, 3.147], [-1.259, 1.78, 3.147], [0.0, 2.67, 3.147], [-6.296, 8.007, 4.396], [-10.075, 7.119, 4.401], [-5.038, 7.123, 4.406], [-7.555, 7.123, 4.405], [1.255, 4.442, 4.402], [-8.814, 8.0, 4.397], [-0.006, 3.556, 4.408], [-6.298, 4.451, 4.405], [-5.034, 3.567, 4.406], [-1.263, 4.449, 4.409], [-3.773, 4.448, 4.419], [-2.516, 3.558, 4.419], [-6.303, 8.917, 5.649], [-7.556, 9.769, 5.654], [-7.567, 6.216, 5.668], [-8.809, 8.909, 5.662], [0.005, 2.645, 5.664], [-6.305, 5.366, 5.66], [-5.037, 6.232, 5.688], [-1.263, 1.779, 5.681], [-2.519, 6.234, 5.684], [-1.259, 5.343, 5.685], [-3.773, 5.387, 5.695], [-2.523, 2.63, 5.702], [-6.31, 7.987, 6.861], [-7.543, 10.706, 6.861], [-5.026, 3.642, 6.853], [-1.264, 4.373, 6.853], [-3.767, 4.39, 6.855], [-2.525, 3.628, 6.857], [-5.069, 7.195, 6.868], [1.291, 4.381, 6.866], [-3.783, 8.017, 6.884], [0.007, 3.556, 6.884], [-7.543, 7.184, 6.864], [-8.826, 7.946, 6.862], [0.14, 1.892, 8.582], [-6.439, 6.115, 8.579], [-6.927, 9.348, 8.79], [-3.572, 6.819, 8.968], [-0.213, 4.747, 8.972], [-3.152, 4.002, 8.976], [-8.189, 7.57, 10.705], [1.5, 3.433, 10.791], [-5.287, 8.138, 10.782], [-4.9, 5.156, 10.849], [-1.407, 2.849, 10.857], [-1.895, 5.782, 10.955], [-0.168, 4.592, 12.867], [-3.16, 4.005, 12.811], [-6.925, 9.349, 12.799], [0.245, 1.622, 12.772], [-3.627, 6.974, 12.859], [-6.548, 6.388, 12.752], [-1.92, 5.794, 14.776], [-1.475, 2.819, 14.785], [1.487, 3.405, 14.794], [-8.162, 7.565, 14.782], [-5.252, 8.16, 14.785], [-4.859, 5.194, 14.788], [-0.265, 4.606, 16.702], [-3.195, 4.015, 16.797], [-6.877, 9.346, 16.711], [0.209, 1.632, 16.758], [-3.579, 6.97, 16.771], [-6.474, 6.371, 16.818]]}}], "notes_on_the_results": {"notes": ["the search could add or remove atoms at the chemical potentials given, as if from a reservoir, and the interface energy includes what that gained; had the two crystals been their only source, with pure elements left over, the same cells would give 4.60 J/m², or less if those elements reacted in turn"]}, "run_times": ["structure search with the learned potential PET-MAD, 2 runs (100 to 186 atoms): 528 to 912 s each on 16 vCPUs (Intel Xeon).", "r²SCAN relaxation in our DFT code (186 atoms): 602 s on 16 vCPUs (AMD EPYC).", "r²SCAN single point in our DFT code (186 atoms): 164 s on 16 vCPUs (AMD EPYC)."]}